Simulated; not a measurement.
{"formula": "Li5Nb6O18", "space_group": "P1", "property": "electric field gradients and quadrupole couplings", "method": {"name": "r²SCAN", "program": "dft", "known_error": "In our tests on 74 crystals, none a known magnet or with a U, 83 quadrupole couplings lay typically 10% from the measured ones, but small ones can be far off, and in four salts with nearly degenerate d orbitals Fe's Mössbauer splittings were mostly 1.6 to 3 times too large."}, "notes": ["The gradients are for atoms at rest. Vzz is the tensor's principal value of largest size. A coupling is the size of eQVzz/h, for the isotope's tabulated quadrupole moment Q (Stone, IAEA, INDC(NDS)-0833, 2021). A site's number counts its element's sites in the structure's order.", "The gradients are those of the magnetic state, whose order, uneven filling of the orbitals or slight distortion can give a site a gradient or an asymmetry that the structure's symmetry forbids. Where it makes a site's atoms differ, the largest is given. An NQR line leaves out the hyperfine field of that order, which would split it.", "The remaining notes are on the crystal's structure and ground state.", "Where the moments lie on non-metals, the gap in r²SCAN can be far narrower than a hybrid functional's.", "r²SCAN can choose the wrong magnetic order, or give one to a crystal that really has none."], "caution": "Some of these results are doubtful; see the notes after them.", "values": {"sites": {"Li1": {"Vzz_1e21_V_per_m2": 0.076, "asymmetry": 0.3, "isotope": "7Li", "quadrupole_coupling_size_MHz": 0.073, "highest_NQR_line_MHz": 0.037}, "Li2": {"Vzz_1e21_V_per_m2": 0.063, "asymmetry": 0.66, "isotope": "7Li", "quadrupole_coupling_size_MHz": 0.061, "highest_NQR_line_MHz": 0.033}, "Li3": {"Vzz_1e21_V_per_m2": 0.1, "asymmetry": 0.1, "isotope": "7Li", "quadrupole_coupling_size_MHz": 0.096, "highest_NQR_line_MHz": 0.048}, "Li4": {"Vzz_1e21_V_per_m2": 0.092, "asymmetry": 0.15, "isotope": "7Li", "quadrupole_coupling_size_MHz": 0.089, "highest_NQR_line_MHz": 0.045}, "Li5": {"Vzz_1e21_V_per_m2": 0.047, "asymmetry": 0.78, "isotope": "7Li", "quadrupole_coupling_size_MHz": 0.045, "highest_NQR_line_MHz": 0.025}, "Li6": {"Vzz_1e21_V_per_m2": 0.067, "asymmetry": 0.33, "isotope": "7Li", "quadrupole_coupling_size_MHz": 0.064, "highest_NQR_line_MHz": 0.033}, "Li7": {"Vzz_1e21_V_per_m2": 0.065, "asymmetry": 0.73, "isotope": "7Li", "quadrupole_coupling_size_MHz": 0.062, "highest_NQR_line_MHz": 0.034}, "Li8": {"Vzz_1e21_V_per_m2": 0.107, "asymmetry": 0.13, "isotope": "7Li", "quadrupole_coupling_size_MHz": 0.103, "highest_NQR_line_MHz": 0.052}, "Li9": {"Vzz_1e21_V_per_m2": 0.083, "asymmetry": 0.72, "isotope": "7Li", "quadrupole_coupling_size_MHz": 0.081, "highest_NQR_line_MHz": 0.044}, "Li10": {"Vzz_1e21_V_per_m2": 0.069, "asymmetry": 0.35, "isotope": "7Li", "quadrupole_coupling_size_MHz": 0.067, "highest_NQR_line_MHz": 0.034}, "Nb1": {"Vzz_1e21_V_per_m2": -3.22, "asymmetry": 0.96, "Vzz_axis": "at 66° to its shortest bond (to O)", "isotope": "93Nb", "quadrupole_coupling_size_MHz": 24.9, "highest_NQR_line_MHz": 3.83}, "Nb2": {"Vzz_1e21_V_per_m2": -1.46, "asymmetry": 0.77, "Vzz_axis": "at 56° to its shortest bond (to O)", "isotope": "93Nb", "quadrupole_coupling_size_MHz": 11.3, "highest_NQR_line_MHz": 1.8}, "Nb3": {"Vzz_1e21_V_per_m2": -1.94, "asymmetry": 0.85, "Vzz_axis": "at 27° to its shortest bond (to O)", "isotope": "93Nb", "quadrupole_coupling_size_MHz": 15.0, "highest_NQR_line_MHz": 2.35}, "Nb4": {"Vzz_1e21_V_per_m2": -3.77, "asymmetry": 0.6, "Vzz_axis": "at 83° to its shortest bond (to O)", "isotope": "93Nb", "quadrupole_coupling_size_MHz": 29.2, "highest_NQR_line_MHz": 4.72}, "Nb5": {"Vzz_1e21_V_per_m2": 7.9, "asymmetry": 0.28, "Vzz_axis": "at 64° to its shortest bond (to O)", "isotope": "93Nb", "quadrupole_coupling_size_MHz": 61.1, "highest_NQR_line_MHz": 10.1}, "Nb6": {"Vzz_1e21_V_per_m2": 3.57, "asymmetry": 0.45, "Vzz_axis": "at 68° to its shortest bond (to O)", "isotope": "93Nb", "quadrupole_coupling_size_MHz": 27.6, "highest_NQR_line_MHz": 4.53}, "Nb7": {"Vzz_1e21_V_per_m2": 4.36, "asymmetry": 0.58, "Vzz_axis": "at 87° to its shortest bond (to O)", "isotope": "93Nb", "quadrupole_coupling_size_MHz": 33.7, "highest_NQR_line_MHz": 5.47}, "Nb8": {"Vzz_1e21_V_per_m2": 3.89, "asymmetry": 0.33, "Vzz_axis": "at 66° to its shortest bond (to O)", "isotope": "93Nb", "quadrupole_coupling_size_MHz": 30.1, "highest_NQR_line_MHz": 4.97}, "Nb9": {"Vzz_1e21_V_per_m2": -3.39, "asymmetry": 0.78, "Vzz_axis": "at 44° to its shortest bond (to O)", "isotope": "93Nb", "quadrupole_coupling_size_MHz": 26.2, "highest_NQR_line_MHz": 4.15}, "Nb10": {"Vzz_1e21_V_per_m2": 2.96, "asymmetry": 1.0, "isotope": "93Nb", "quadrupole_coupling_size_MHz": 22.9, "highest_NQR_line_MHz": 3.5}, "Nb11": {"Vzz_1e21_V_per_m2": 7.91, "asymmetry": 0.23, "Vzz_axis": "at 64° to its shortest bond (to O)", "isotope": "93Nb", "quadrupole_coupling_size_MHz": 61.2, "highest_NQR_line_MHz": 10.2}, "Nb12": {"Vzz_1e21_V_per_m2": 3.43, "asymmetry": 0.47, "Vzz_axis": "at 68° to its shortest bond (to O)", "isotope": "93Nb", "quadrupole_coupling_size_MHz": 26.5, "highest_NQR_line_MHz": 4.34}, "O1": {"Vzz_1e21_V_per_m2": -2.79, "asymmetry": 0.71, "isotope": "17O", "quadrupole_coupling_size_MHz": 1.72, "highest_NQR_line_MHz": 0.479}, "O2": {"Vzz_1e21_V_per_m2": 1.81, "asymmetry": 0.6, "isotope": "17O", "quadrupole_coupling_size_MHz": 1.12, "highest_NQR_line_MHz": 0.317}, "O3": {"Vzz_1e21_V_per_m2": -1.78, "asymmetry": 0.45, "isotope": "17O", "quadrupole_coupling_size_MHz": 1.1, "highest_NQR_line_MHz": 0.319}, "O4": {"Vzz_1e21_V_per_m2": 2.15, "asymmetry": 0.7, "isotope": "17O", "quadrupole_coupling_size_MHz": 1.33, "highest_NQR_line_MHz": 0.369}, "O5": {"Vzz_1e21_V_per_m2": 2.37, "asymmetry": 0.33, "isotope": "17O", "quadrupole_coupling_size_MHz": 1.47, "highest_NQR_line_MHz": 0.431}, "O6": {"Vzz_1e21_V_per_m2": 2.02, "asymmetry": 0.57, "isotope": "17O", "quadrupole_coupling_size_MHz": 1.25, "highest_NQR_line_MHz": 0.355}, "O7": {"Vzz_1e21_V_per_m2": -2.14, "asymmetry": 0.61, "isotope": "17O", "quadrupole_coupling_size_MHz": 1.33, "highest_NQR_line_MHz": 0.375}, "O8": {"Vzz_1e21_V_per_m2": -2.15, "asymmetry": 0.96, "isotope": "17O", "quadrupole_coupling_size_MHz": 1.33, "highest_NQR_line_MHz": 0.354}, "O9": {"Vzz_1e21_V_per_m2": -2.35, "asymmetry": 0.32, "isotope": "17O", "quadrupole_coupling_size_MHz": 1.46, "highest_NQR_line_MHz": 0.428}, "O10": {"Vzz_1e21_V_per_m2": 1.82, "asymmetry": 0.77, "isotope": "17O", "quadrupole_coupling_size_MHz": 1.12, "highest_NQR_line_MHz": 0.309}, "O11": {"Vzz_1e21_V_per_m2": -2.04, "asymmetry": 0.29, "isotope": "17O", "quadrupole_coupling_size_MHz": 1.27, "highest_NQR_line_MHz": 0.374}, "O12": {"Vzz_1e21_V_per_m2": 2.18, "asymmetry": 0.93, "isotope": "17O", "quadrupole_coupling_size_MHz": 1.35, "highest_NQR_line_MHz": 0.36}, "O13": {"Vzz_1e21_V_per_m2": 1.87, "asymmetry": 0.05, "isotope": "17O", "quadrupole_coupling_size_MHz": 1.16, "highest_NQR_line_MHz": 0.348}, "O14": {"Vzz_1e21_V_per_m2": 2.0, "asymmetry": 0.53, "isotope": "17O", "quadrupole_coupling_size_MHz": 1.24, "highest_NQR_line_MHz": 0.353}, "O15": {"Vzz_1e21_V_per_m2": 2.06, "asymmetry": 0.73, "isotope": "17O", "quadrupole_coupling_size_MHz": 1.28, "highest_NQR_line_MHz": 0.353}, "O16": {"Vzz_1e21_V_per_m2": 2.21, "asymmetry": 0.57, "isotope": "17O", "quadrupole_coupling_size_MHz": 1.37, "highest_NQR_line_MHz": 0.388}, "O17": {"Vzz_1e21_V_per_m2": 2.05, "asymmetry": 0.32, "isotope": "17O", "quadrupole_coupling_size_MHz": 1.27, "highest_NQR_line_MHz": 0.374}, "O18": {"Vzz_1e21_V_per_m2": 2.11, "asymmetry": 0.72, "isotope": "17O", "quadrupole_coupling_size_MHz": 1.31, "highest_NQR_line_MHz": 0.362}, "O19": {"Vzz_1e21_V_per_m2": 2.13, "asymmetry": 0.95, "isotope": "17O", "quadrupole_coupling_size_MHz": 1.32, "highest_NQR_line_MHz": 0.351}, "O20": {"Vzz_1e21_V_per_m2": 20.1, "asymmetry": 0.47, "isotope": "17O", "quadrupole_coupling_size_MHz": 12.5, "highest_NQR_line_MHz": 3.59}, "O21": {"Vzz_1e21_V_per_m2": 2.27, "asymmetry": 0.78, "isotope": "17O", "quadrupole_coupling_size_MHz": 1.41, "highest_NQR_line_MHz": 0.386}, "O22": {"Vzz_1e21_V_per_m2": -2.1, "asymmetry": 0.5, "isotope": "17O", "quadrupole_coupling_size_MHz": 1.3, "highest_NQR_line_MHz": 0.374}, "O23": {"Vzz_1e21_V_per_m2": 2.93, "asymmetry": 0.83, "isotope": "17O", "quadrupole_coupling_size_MHz": 1.81, "highest_NQR_line_MHz": 0.494}, "O24": {"Vzz_1e21_V_per_m2": 2.43, "asymmetry": 0.78, "isotope": "17O", "quadrupole_coupling_size_MHz": 1.5, "highest_NQR_line_MHz": 0.413}, "O25": {"Vzz_1e21_V_per_m2": 2.57, "asymmetry": 0.45, "isotope": "17O", "quadrupole_coupling_size_MHz": 1.59, "highest_NQR_line_MHz": 0.46}, "O26": {"Vzz_1e21_V_per_m2": 1.97, "asymmetry": 0.4, "isotope": "17O", "quadrupole_coupling_size_MHz": 1.22, "highest_NQR_line_MHz": 0.356}, "O27": {"Vzz_1e21_V_per_m2": 3.02, "asymmetry": 0.71, "isotope": "17O", "quadrupole_coupling_size_MHz": 1.87, "highest_NQR_line_MHz": 0.519}, "O28": {"Vzz_1e21_V_per_m2": 2.13, "asymmetry": 0.39, "isotope": "17O", "quadrupole_coupling_size_MHz": 1.32, "highest_NQR_line_MHz": 0.385}, "O29": {"Vzz_1e21_V_per_m2": 2.73, "asymmetry": 0.71, "isotope": "17O", "quadrupole_coupling_size_MHz": 1.69, "highest_NQR_line_MHz": 0.47}, "O30": {"Vzz_1e21_V_per_m2": -1.48, "asymmetry": 0.99, "isotope": "17O", "quadrupole_coupling_size_MHz": 0.916, "highest_NQR_line_MHz": 0.243}, "O31": {"Vzz_1e21_V_per_m2": -1.84, "asymmetry": 0.71, "isotope": "17O", "quadrupole_coupling_size_MHz": 1.14, "highest_NQR_line_MHz": 0.316}, "O32": {"Vzz_1e21_V_per_m2": -2.2, "asymmetry": 0.93, "isotope": "17O", "quadrupole_coupling_size_MHz": 1.36, "highest_NQR_line_MHz": 0.364}, "O33": {"Vzz_1e21_V_per_m2": 20.7, "asymmetry": 0.45, "isotope": "17O", "quadrupole_coupling_size_MHz": 12.8, "highest_NQR_line_MHz": 3.7}, "O34": {"Vzz_1e21_V_per_m2": 1.89, "asymmetry": 0.28, "isotope": "17O", "quadrupole_coupling_size_MHz": 1.17, "highest_NQR_line_MHz": 0.345}, "O35": {"Vzz_1e21_V_per_m2": 2.35, "asymmetry": 0.98, "isotope": "17O", "quadrupole_coupling_size_MHz": 1.45, "highest_NQR_line_MHz": 0.386}, "O36": {"Vzz_1e21_V_per_m2": 2.02, "asymmetry": 0.44, "isotope": "17O", "quadrupole_coupling_size_MHz": 1.25, "highest_NQR_line_MHz": 0.362}}}, "structure": {"cell": {"a": 7.54, "b": 8.903, "c": 11.066, "alpha": 105.77, "beta": 95.29, "gamma": 113.27}, "sites": [["Li", "1a", 0, 0, 0], ["Li", "1a", -0.0083, 0.9805, 0.5012], ["Li", "1a", 0.165, 0.3285, 0.8285], ["Li", "1a", 0.3346, 0.6608, 0.6684], ["Li", "1a", 0.3255, 0.6504, 0.1701], ["Li", "1a", 0.4936, 0.9862, 0.5029], ["Li", "1a", 0.5011, 0.9951, 0.0052], ["Li", "1a", 0.6607, 0.3214, 0.3256], ["Li", "1a", 0.8295, 0.6548, 0.6589], ["Li", "1a", 0.8264, 0.6566, 0.1745], ["Nb", "1a", 0.1073, 0.6465, 0.3871], ["Nb", "1a", 0.1172, 0.6694, 0.8808], ["Nb", "1a", 0.2725, 0.9775, 0.2134], ["Nb", "1a", 0.2851, 0.0013, 0.7208], ["Nb", "1a", 0.4215, 0.3141, 0.528], ["Nb", "1a", 0.4375, 0.3218, 0.0513], ["Nb", "1a", 0.6152, 0.6614, 0.8925], ["Nb", "1a", 0.6078, 0.6534, 0.3817], ["Nb", "1a", 0.7789, 0.9886, 0.7149], ["Nb", "1a", 0.7795, -0.0082, 0.226], ["Nb", "1a", 0.9311, 0.3354, 0.0312], ["Nb", "1a", 0.9383, 0.3232, 0.553], ["O", "1a", 0.005, 0.9058, 0.6738], ["O", "1a", -0.0008, 0.9056, 0.179], ["O", "1a", 0.0049, 0.5292, 0.1779], ["O", "1a", 0.0122, 0.5407, 0.6838], ["O", "1a", 0.2506, 0.4137, 0.5589], ["O", "1a", 0.2454, 0.4043, 0.0537], ["O", "1a", 0.2527, 0.7811, 0.5543], ["O", "1a", 0.2642, 0.7878, 0.0569], ["O", "1a", 0.2937, 0.8602, 0.3245], ["O", "1a", 0.2953, 0.1088, 0.0737], ["O", "1a", 0.2996, 0.1166, 0.5773], ["O", "1a", 0.3019, 0.8648, 0.8262], ["O", "1a", 0.3331, 0.2047, 0.8491], ["O", "1a", 0.3404, 0.5788, 0.8463], ["O", "1a", 0.3368, 0.5845, 0.3411], ["O", "1a", 0.3493, 0.2004, 0.3455], ["O", "1a", 0.5741, 0.0544, 0.7081], ["O", "1a", 0.5866, 0.0747, 0.2206], ["O", "1a", 0.5922, 0.4524, 0.2211], ["O", "1a", 0.6005, 0.4795, 0.7142], ["O", "1a", 0.6263, 0.5233, 0.4875], ["O", "1a", 0.6311, 0.5334, 0.9962], ["O", "1a", 0.6349, 0.771, 0.7397], ["O", "1a", 0.6278, 0.7747, 0.2382], ["O", "1a", 0.6594, 0.2348, 0.0099], ["O", "1a", 0.6651, 0.2415, 0.5184], ["O", "1a", 0.683, 0.8809, 0.0169], ["O", "1a", 0.6826, 0.8685, 0.5123], ["O", "1a", 0.9167, 0.7358, 0.38], ["O", "1a", 0.9242, 0.7488, 0.8915], ["O", "1a", 0.9231, 0.1165, 0.3948], ["O", "1a", 0.9237, 0.1208, 0.8855], ["O", "1a", 0.9444, 0.1736, 0.1359], ["O", "1a", 0.9493, 0.4394, 0.4108], ["O", "1a", 0.9632, 0.1934, 0.6586], ["O", "1a", 0.9752, 0.4499, 0.905]], "relaxed_in": "r²SCAN", "starting_structure": "a calculated one from the Materials Project"}, "ground_state": {"method": "r²SCAN", "program": "dft", "energy_above_hull_meV_per_atom": 54, "magnetic_order": "ferromagnetic", "kind_of_order_is_decided_in_this_method": false}, "notes_on_the_results": {"notes": ["By Löwdin's projections, Nb11's d orbitals hold 3.03 electrons, and dxy + dx²−y² − (dxz + dyz)/2 − dz² is +0.10, with z along the axis of Vzz; Nb5's d orbitals hold 3.02 electrons, and dxy + dx²−y² − (dxz + dyz)/2 − dz² is +0.10, with z along the axis of Vzz; Nb7's d orbitals hold 3.04 electrons, and dxy + dx²−y² − (dxz + dyz)/2 − dz² is +0.04, with z along the axis of Vzz. These counts move charge from anions to cations, so they compare only between sites with like neighbours, and to about 0.03 electron. A positive imbalance makes Vzz more positive, but uneven p orbitals, which aren't counted, often outweigh it.", "Where the asymmetry is near 1, Vzz's sign and axis say little.", "The remaining notes are on the crystal's structure and ground state.", "The magnetic order is undecided, since the lowest states are too close to rank with confidence."]}, "run_times": {"this_property": ["r²SCAN single point with electric field gradients (58 atoms, 72 k-points, spin-polarised): 4.0 min on 16 vCPUs (AMD EPYC).", "r²SCAN single point (58 atoms, 72 k-points, spin-polarised): 6.3 min on 16 vCPUs (AMD EPYC).", "Together these used 2.8 vCPU-hours."]}}